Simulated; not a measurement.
{"formula": "RbScGeSe3", "space_group": "P2_1/m", "property": "Bader charges", "method": {"name": "r²SCAN+rVV10, with Bader's analysis of the density", "program": "our DFT code", "known_error": "In our tests on over 100 crystals, our DFT code's and VASP's mean charges of an element differed by 0.01 e in the median, and by about 0.3 e at most, in perchlorates, where our DFT code's match a calculation with all the electrons."}, "notes": ["Sites are numbered by element in the order of the structure's list, and are given only where an element's atoms differ by 0.05 e or more.", "A Bader charge is not an oxidation state: in a salt it's usually smaller, and in an alloy it also counts how the atoms share the space.", "Our own script averages the atoms' charges, and gives any maximum of the density on a bond between two like atoms of a non-metal or metalloid to those atoms.", "The remaining notes are on the crystal's structure and ground state.", "The gap in r²SCAN+rVV10 is typically 20 to 30% too narrow, by our tests."], "structure": {"cell": {"a": 8.657, "b": 3.894, "c": 10.788, "beta": 111.7}, "sites": [["Rb", "2e", 0.2246, 0.25, 0.2715], ["Sc", "2e", 0.6282, 0.25, 0.1537], ["Ge", "2e", 0.1284, 0.25, 0.5581], ["Se", "2e", 0.1309, 0.25, 0.7846], ["Se", "2e", 0.6013, 0.25, 0.8998], ["Se", "2e", 0.6635, 0.25, 0.4185]], "relaxed_in": "r²SCAN+rVV10", "starting_structure": "a calculated one from the Open Quantum Materials Database"}, "values": {"mean_charges_e": {"Rb": 0.81, "Sc": 1.81, "Ge": 0.57, "Se": -1.06}, "charges_of_unlike_sites_e": {"Se1": -1.03, "Se2": -1.25, "Se3": -0.9}, "mean_basin_volumes_Å3": {"Rb": 27.8, "Sc": 10.7, "Ge": 18.8, "Se": 35.5}}, "ground_state": {"method": "r²SCAN+rVV10", "program": "our DFT code", "energy_above_hull_meV_per_atom": 5, "magnetic_order": "none"}, "notes_on_the_results": {"notes": ["The basins leave out 3% of the cell, where the density is under 0.001 electrons per bohr³."]}, "run_times": {"this_property": ["Our DFT code, r²SCAN+rVV10 single point with Bader charges (12 atoms, 120 k-points): 24 s on 16 vCPUs (Intel Xeon)."]}}